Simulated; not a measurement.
{"formula": "Rb3NdTb2Se6", "space_group": "C2/m", "property": "relaxed structure and formation energy", "method": {"name": "r²SCAN+rVV10", "program": "our DFT code"}, "notes": ["A learned potential took the relaxation's first steps, and DFT finished it. No distortion of lower symmetry was looked for, except any that an order of spins or orbitals brings, so the crystal may be unstable against one.", "The hull is built from a list of measured and predicted phases of these elements, in the same method. Most of those were relaxed by a learned potential and then loosely by DFT, which in a few left the potential's cell as it was.", "A label such as Rb1 counts that element's sites, in the structure's order.", "The formation energy is relative to bcc Rb, double hcp Nd, hcp Tb (taken without spin, though weak 5d moments would lower that metal by about 20 meV per atom in r²SCAN with 4f frozen) and trigonal Se.", "Our list of phases has no other structure of this formula, so none was compared.", "Nd and Tb are calculated as trivalent, with their 4f electrons held in the core, so those moments and levels are left out. Their PAW files are pslibrary's, regenerated with an added f projector that was set by agreement with VASP.", "Holding 4f in the core leaves false steps in formation energy from one lanthanide to the next. The energy above the hull mostly cancels these steps. A frozen 4f shell overstates the lanthanides' contraction. In our r²SCAN tests against measured cells, insulators' volumes were typically 2% too large with Pr or Nd and 1 to 2% too small with Dy to Tm, against 0.5% too large with Y, La or Lu.", "The gap in r²SCAN+rVV10 is usually too narrow, but the 4f levels that are left out, above all Pr's and Tb's, can really lie inside a wide gap, and make the real one narrower still."], "structure": {"cell": {"a": 7.362, "b": 12.751, "c": 8.276, "beta": 107.26}, "sites": [["Rb", "2a", 0, 0, 0], ["Rb", "4g", 0, 0.335, 0], ["Nd", "2d", 0, 0.5, 0.5], ["Tb", "4h", 0, 0.1669, 0.5], ["Se", "4i", 0.2259, 0, 0.6995], ["Se", "8j", 0.2371, 0.3297, 0.7002]], "relaxed_in": "r²SCAN+rVV10", "before_relaxation": {"source": "a calculated one from the Alexandria database", "space_group": "C2/m", "cell": {"a": 7.447, "b": 12.9, "c": 8.384, "beta": 107.24}, "sites": [["Rb", "2a", 0, 0, 0], ["Rb", "4g", 0, 0.3346, 0], ["Nd", "2d", 0, 0.5, 0.5], ["Tb", "4h", 0, 0.1668, 0.5], ["Se", "4i", 0.2257, 0, 0.6976], ["Se", "8j", 0.2362, 0.3299, 0.6979]]}}, "values": {"formation_energy_eV_per_atom": -2.035, "energy_above_hull_meV_per_atom": 2, "band_gap_eV": 2.19, "gap_is_direct": false, "least_direct_gap_eV": 2.63, "density_g_per_cm3": 5.34, "volume_Å3_per_atom": 30.91, "magnetic_order_without_4f_moments": "none", "dimensions_of_bonding": 3, "is_polar": false, "nearest_neighbours_Å": {"Tb–Se": 2.9, "Nd–Se": 2.96, "Rb–Se": 3.38}, "neighbours": {"Rb1": "6 Se (2 at 3.38 and 4 at 3.43 Å) [RbSe₆ octahedron, angles 76 to 104°]", "Rb2": "6 Se (2 at 3.39, 2 at 3.42 and 2 at 3.43 Å) [RbSe₆ octahedron, angles 76 to 104°]", "Nd": "6 Se at 2.96 Å [NdSe₆ octahedron, angles 86 to 94°]", "Tb": "6 Se at 2.90 Å [TbSe₆ octahedron, angles 85 to 93°]", "Se1": "2 Tb at 2.90 Å, 1 Nd at 2.96 Å and 3 Rb (1 at 3.38 and 2 at 3.42 Å)", "Se2": "2 Tb at 2.90 Å, 1 Nd at 2.96 Å and 3 Rb (1 at 3.39 and 2 at 3.43 Å)"}, "lowest_mixture_of_other_formulas": [{"formula": "RbTbSe2", "space_group": "R-3m", "share_of_atoms": 0.667, "formation_energy_eV_per_atom": -2.043, "structure_is_from": "the Materials Project"}, {"formula": "RbNdSe2", "space_group": "R-3m", "share_of_atoms": 0.333, "formation_energy_eV_per_atom": -2.024, "structure_is_from": "the Materials Project"}], "energy_above_that_mixture_meV_per_atom": 2}, "notes_on_the_results": {"notes": ["Through its 6 Se, Nd shares edges with 6 Tb. Through its 6 Se, Tb shares edges with 3 Nd and 3 Tb. That count leaves out Rb.", "No moments survive from a start with parallel spins.", "The band gap is indirect, from Γ to the zone-boundary point k = (0, 1, 0). The least direct gap lies at a point near k = (0.5, 0.39, −0.47). Here k is in the reciprocal axes of the conventional cell."], "on_the_method": {"known_error": "On compounds with a large volume per atom in our tests, it missed measured formation enthalpies by 0.06 eV per atom and volumes by 1.7% on average. Its competing phases and elements may have used any of our builds. Put on one zero, their energies agreed within 0.13 meV per atom in nine of ten, but about one magnetic run in fifty ended in another state."}}, "run_times": {"relaxation_and_ground_state": ["The learned potential PET-OMat, first guess at the structure, which DFT may not use (12 atoms): 6 s on 4 vCPUs (AMD EPYC).", "Our DFT code, r²SCAN+rVV10 single point (12 atoms, 3×3×3 k-mesh, spin-polarised): 64 s on 4 vCPUs (Intel Xeon).", "Our DFT code, r²SCAN+rVV10 single point (12 atoms, 5×5×5 k-mesh): 17 s on 16 vCPUs (Intel Xeon).", "Our DFT code, r²SCAN+rVV10 relaxation (12 atoms, 3×3×3 k-mesh, 5 steps): 15 s on 16 vCPUs (Intel Xeon).", "Our DFT code, r²SCAN+rVV10 single point with band energies, 3 runs (12 atoms, 3×3×3 k-mesh): from 6 s (bands at 36 k-points) to 17 s (bands at 77 k-points) on 16 vCPUs (Intel Xeon), summing to 38 s.", "Together these used 23 vCPU-minutes."]}}